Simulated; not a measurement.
{"step": "Si(CH3)3(OC(CH3)(CHC(CH3)(O)))* → acac* + Si(CH3)3*", "abbreviations": {"acac": "acetylacetonate, C5H7O2"}, "face": "Ir(111)", "about": "Part of a network of reactions for the thermal atomic layer deposition of Ir on itself. The slab was cut from the crystal at rev-vdW-DF2's lattice (a = 3.859 Å), and is 11.1 Å thick, with its lowest 67% of atoms held. In rev-vdW-DF2's tests of this slab with Cl, CO and an adatom, a finer k-mesh than the energies' moved an energy of adsorption by up to 0.02 eV (1.0%), a wider cell (where the site was the same) by 0.05 eV (2.3%), and more held layers by 0.06 eV (2.9%), where the percentages are of those energies' mean size.", "method": "Plane-wave PAW DFT in our DFT code. rev-vdW-DF2 made the structures and vibrations, from starts that learned potentials proposed, and r²SCAN+rVV10, optB88-vdW and RPBE are single points on those structures. optB88-vdW is close kin to rev-vdW-DF2, so their agreement shows little, and RPBE has no dispersion, so it binds large fragments too weakly. A star marks what is adsorbed. Each fragment is alone in its cell on a clean face, where a film that grows is crowded and rough. Energies are electronic, with no zero-point energy unless they say so. The slab is Ir150, with its lowest 100 atoms held, in a cell of 1.61 nm² by 30 Å, with a dipole correction. Its k-mesh is 2×2 shifted for structures and 3×3 shifted for energies, which are extrapolated from a Gaussian smearing of 0.2 eV. Each energy had a search for lower electronic states. rev-vdW-DF2's also tested for a magnet, and the other methods have spin only where it found one. Wavenumbers are with the slab held still, so by the reduced mass the stretch of a bond to one of its atoms is too low, by up to about half where that atom is much the lighter. Reactants and products are each at their lowest found, and apart, from runs that aren't among those timed here. For a metal complex that any cycle doses, a whole silane, H2, O2, O3 and N2O, that is only among the forms in which it lands from the gas. Free molecules and solids were relaxed in rev-vdW-DF2 too, in cells and meshes of their own, and each method has one cutoff for them and the slab. Atoms count as bonded within 1.22 times the sum of their covalent radii plus 0.1 Å, and hollows of different stacking aren't told apart.", "search": "The learned potential PET-MAD began 18 scans and 40 guesses with the bonds half made, and refined the lowest, which it also tried at 24 other places. Another learned potential climbed from 32 copies of the lowest tops. DFT tried 3 of the lowest paths, and a lower one may exist. Moves between sites and conformers are taken to be faster than the step. One calculator jumped between all these structures, which is the likely cause of any warning on its trajectory's energy.", "known_errors": ["Against 15 barriers of small molecules on Ru, Rh, Ir and NiAl, derived from measurements (three are those of functionals that match molecular beams, one of them RPBE), the mean absolute error was 0.41 eV (46% of the mean size) in rev-vdW-DF2, 0.50 (55%) in r²SCAN+rVV10, 0.35 (39%) in optB88-vdW and 0.16 (18%) in RPBE. On average rev-vdW-DF2 put the 7 from the gas 0.56 eV (77%) too low, the 5 splittings on the surface 0.29 eV (31%) too low and the 3 recombinations 0.28 eV (22%) too high. In rev-vdW-DF2, 29 differences between them of over 0.2 eV (0.87 on average) were 58% off, and 86% had the right sign. So rev-vdW-DF2 missed our pass mark (0.2 eV and 25%, with differences under 50% off and 85% right in sign). RPBE met it. Trends between faces are barely tested. No measured case had a halogen, a precursor or a large ligand, or was on Mo or a silicide.", "A random 162 steps were searched again on PET-MAD alone, about three times as hard and from another seed. In rev-vdW-DF2 its top was over 0.1 eV lower (about 14% of a typical barrier) in 24, and that much higher in 11. Only 10 of the lower ones were converged saddles that lead to the products, and those were at most 0.5 eV lower.", "As a test of the program alone, VASP made r²SCAN+rVV10 single points on the same structures for 1099 steps of smaller fragments without spin. Its barriers differed from our DFT code's by a mean 0.004 eV (0.6% of their mean size), and by at most 0.03."], "outcome": "The top is a saddle that was converged on DFT's forces, with a negative curvature along its mode. DFT relaxations from its two sides gave the structures before and after it. Those could stop at 0.05 eV/Å, so either may be a shelf and no true minimum.", "top_above_the_reactants_eV": {"rev-vdW-DF2": 1.27, "r²SCAN+rVV10": 1.39, "optB88-vdW": 1.33, "RPBE": 1.39, "range": "0.12 eV, 9% of their mean size (0.12 eV without RPBE)"}, "top_above_the_free_molecule_eV": {"rev-vdW-DF2": -0.94, "r²SCAN+rVV10": -1.39, "optB88-vdW": -0.93, "RPBE": 1.66, "range": "3.05 eV, 248% of their mean size (0.46 eV without RPBE)", "signs": "differ, but only by RPBE's"}, "reaction_energy_eV": {"rev-vdW-DF2": -0.03, "r²SCAN+rVV10": -0.04, "optB88-vdW": 0.04, "RPBE": -0.09, "range": "0.13 eV, of values near zero (0.08 eV without RPBE)", "signs": "differ"}, "rates": {"about": "By transition-state theory, at kT/h over the highest in free energy of the top and the two sides, with no tunnelling, diffusion or count of equivalent paths. Where two fragments meet, a constant is per site, and is to be multiplied by both coverages. The adsorbate's atoms vibrate harmonically on a rigid slab, with imaginary modes and those under 50 cm⁻¹ raised to that, which understates the entropy of what is loosely bound.", "°C": [200, 300, 400], "forward": {"rev-vdW-DF2_zero_point_change_to_the_top_eV": -0.04, "rev-vdW-DF2_prefactor_over_the_top_at_300_°C_per_s": "4.6e+12", "log10_rate_constant_per_s": {"rev-vdW-DF2": [-0.4, 1.9, 3.5], "r²SCAN+rVV10": [-1.7, 0.8, 2.6], "optB88-vdW": [-1.1, 1.4, 3.1], "RPBE": [-1.8, 0.8, 2.6], "range": [1.4, 1.1, 0.9], "range_without_RPBE": [1.3, 1.1, 0.9]}}, "backward": {"rev-vdW-DF2_zero_point_change_to_the_top_eV": 0.01, "rev-vdW-DF2_prefactor_over_the_top_at_300_°C_per_s": "3.1e+12", "log10_rate_constant_per_s": {"rev-vdW-DF2": [-1.4, 1.0, 2.7], "r²SCAN+rVV10": [-2.8, -0.1, 1.8], "optB88-vdW": [-1.3, 1.1, 2.8], "RPBE": [-3.5, -0.7, 1.3], "range": [2.2, 1.8, 1.5], "range_without_RPBE": [1.5, 1.2, 1.0]}}, "from_the_gas": {"about": "Of an ideal gas that is trapped at every collision, and then either leaves or takes this step, on 15 sites a nm².", "collisions_per_site_and_s_at_10_Pa": [6200.0, 5600.0, 5200.0], "log10_chance_per_collision": {"rev-vdW-DF2": [0.0, -0.3, -1.3], "r²SCAN+rVV10": [0.0, 0.0, 0.0], "optB88-vdW": [0.0, -0.4, -1.4], "RPBE": [-26.1, -23.0, -20.7], "range": [26.1, 23.0, 20.7], "range_without_RPBE": [0.0, 0.4, 1.4]}}}, "in_rev-vdW-DF2": {"apart": {"Si(CH3)3(OC(CH3)(CHC(CH3)(O)))*": "O to 1 Ir (×2); C to 1 Ir (×2)", "acac*": "O to 1 Ir (×2); C to 1 Ir (×2)", "Si(CH3)3*": "Si to 1 Ir"}, "along_the_path": {"before": {"eV_against_the_top_on_the_structures_mesh": -1.27, "parting_O14–Si15_Å": 1.73, "bonded": "O to 1 Ir (×2); C to 1 Ir (×2)"}, "top": {"eV_against_the_top_on_the_structures_mesh": 0.0, "parting_O14–Si15_Å": 2.12, "bonded": "O to 1 Ir (×2); C to 1 Ir (×2)"}, "after": {"eV_against_the_top_on_the_structures_mesh": -1.3, "parting_O14–Si15_Å": 3.6, "bonded": "O to 1 Ir (×2); C to 1 Ir (×2); Si to 1 Ir"}}, "at_the_top": {"bonds_to_the_slab_Å": {"O6–Ir(s)": [2.11], "C7–Ir(s)": [2.13], "C9–Ir(s)": [2.16], "O14–Ir(s)": [2.04]}, "own_bonds_Å": {"C1–C5": 1.5, "C5–O6": 1.26, "C5–C7": 1.47, "C7–C9": 1.55, "C9–C10": 1.52, "C9–O14": 1.43, "O14–Si15": 2.12, "Si15–C16": 1.91, "Si15–C20": 1.88, "Si15–C24": 1.88}, "bader_charge_e": -0.23, "bader_charges_e": {"C1": 0.01, "C5": 0.81, "O6": -1.06, "C7": -0.11, "C9": 0.37, "C10": 0.02, "O14": -1.07, "Si15": 2.52, "C16": -0.68, "C20": -0.69, "C24": -0.71}, "work_function_eV": {"clean": 5.75, "with_it": 4.53}, "d_band_centre_of_the_bonded_atoms_when_clean_eV": -2.13, "largest_move_of_a_slab_atom_Å": 0.14, "wavenumbers_cm-1": "176i 33 56 60 64 98 117 124 132 146 170 186 202 211 225 232 248 255 274 286 300 312 383 406 446 534 576 579 597 621 654 666 677 692 740 756 797 806 841 843 913 955 976 994 1034 1057 1095 1170 1195 1226 1237 1290 1335 1342 1366 1387 1387 1396 1397 1405 1412 1414 1418 1427 1509 2871 2893 2929 2935 2937 2981 2993 2994 2998 3000 3027 3028 3029 3031 3033 3059", "structure_Å": "C1 0.00 0.00 4.01; H2 -1.08 0.16 3.88; H3 0.34 0.73 4.76; H4 0.18 -1.03 4.35; C5 0.66 0.25 2.69; O6 1.23 -0.73 2.14; C7 0.63 1.59 2.11; H8 -0.07 2.22 2.67; C9 2.02 2.27 2.06; C10 2.99 1.97 3.20; H11 3.92 2.53 3.05; H12 3.23 0.90 3.23; H13 2.54 2.27 4.17; O14 1.80 3.69 1.98; Si15 1.01 5.43 2.89; C16 0.21 7.15 3.09; H17 0.22 7.26 4.20; H18 0.81 7.97 2.66; H19 -0.83 7.24 2.74; C20 -0.17 4.37 3.91; H21 0.31 3.49 4.34; H22 -0.56 5.00 4.73; H23 -1.04 4.05 3.31; C24 2.73 5.68 3.59; H25 3.46 5.90 2.80; H26 3.08 4.78 4.12; H27 2.72 6.53 4.29; Ir(s) 1.46 -0.76 0.05; Ir(s) 0.04 1.60 0.07; Ir(s) 2.80 1.68 0.13; Ir(s) 1.46 4.03 0.00"}}, "notes": ["Si(CH3)3(OC(CH3)(CHC(CH3)(O)))* is taken as it lands from the gas, with no full bond from its Si to the slab. A form with one may be much lower, and may be the one in which it lands on another face.", "Whatever has over nine atoms other than H is in a wider cell than the rest. Each energy is taken against its own cell's clean slab.", "In RPBE the reactant lies above the free molecule at this structure, so that method's rates here mean little."], "run_times": ["a search for a fragment's poses with the learned potential PET-MAD (177 atoms): 2,478 s on 16 vCPUs (Intel Xeon).", "a search for a step's saddles with the learned potential PET-MAD (177 atoms): 2,885 s on 16 vCPUs (Intel Xeon).", "rev-vdW-DF2 search for a saddle and its ends in our DFT code, with the learned potential PET-MAD choosing the steps, 2 runs (177 atoms): 2,252 to 2,367 s each on 16 vCPUs (AMD EPYC).", "rev-vdW-DF2 relaxation of a slab in our DFT code (150 atoms): 177 s on 16 vCPUs (AMD EPYC).", "a run of our DFT code that needed more memory, 2 runs (150 to 177 atoms): 260 to 376 s each on 16 vCPUs (AMD EPYC).", "rev-vdW-DF2 single point on a slab in our DFT code, with a search for lower electronic states, 2 runs (150 to 177 atoms): 913 to 962 s each on 32 vCPUs (AMD EPYC, Intel Xeon).", "r²SCAN+rVV10 single point on a slab in our DFT code, with a search for lower electronic states, 2 runs (150 to 177 atoms): 475 to 916 s each on 16 vCPUs (AMD EPYC, Intel Xeon).", "optB88-vdW single point on a slab in our DFT code, with a search for lower electronic states, 2 runs (150 to 177 atoms): 189 to 334 s each on 16 vCPUs (AMD EPYC, Intel Xeon).", "RPBE single point on a slab in our DFT code, with a search for lower electronic states, 2 runs (150 to 177 atoms): 123 to 195 s each on 16 vCPUs (AMD EPYC).", "rev-vdW-DF2 single point on a slab in our DFT code, with a search for lower electronic states (150 atoms): 111 s on 16 vCPUs (AMD EPYC).", "searches for saddles and their ends with a learned potential, and not DFT (177 atoms): 33 s on one shared H100.", "rev-vdW-DF2 force constants of an adsorbate by finite differences in our DFT code, 5 runs (177 atoms): 2,065 to 3,173 s each on 16 vCPUs (AMD EPYC, Intel Xeon)."]}